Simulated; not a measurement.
{"formula": "SrIn2", "space_group": "P6_3/mmc", "property": "orbital make-up of the electronic states", "method": {"name": "r²SCAN, with Löwdin's projections of the states", "program": "our DFT code", "known_error": "In our tests on 61 crystals, our DFT code and VASP agreed within 0.05 eV on a centre and 1 point on a share nine times in ten, but another choice of orbitals often changes a share by 10 to 60% of itself, and typically moves a centre by 0.1 eV, or by 0.3 for an early metal's d and 0.7 for a metal's p."}, "notes": ["Our DFT code projects the states on free atoms' orbitals, made orthogonal by Löwdin's method, and our own script averages over energy, so counts and shares are approximate.", "A shell's centre is the mean energy of the middle 80% of its filled states, over all its element's atoms, and its marks are the means around their 10% and 90% points. Its count includes its share of the bonds, so a formally empty shell has one too.", "Energies are from the Fermi level, and states are counted down to −17 eV. A shell may have gaps between its marks, so its centre is a mean and needn't be a level. Weight in a distant band can pull a mark far out, and the centre too.", "Densities of states are of both spins, and are converged to about 5%, except beside narrow peaks and in dips. Those at the Fermi level are averaged over about 0.1 eV, so beside a steep edge they take in its tail.", "The rest of the states lies in shells that aren't named, such as most elements' outer s, or in no orbital, as between the atoms. Most metals' empty p shells aren't projected on, so their neighbours' counts and shares take in part of that weight.", "The empty d shell of Sr is projected on for the shares, and not for the counts.", "The d shell of Sr is wide enough to take in part of the neighbours' states, so its weight at the Fermi level can be too high.", "These states are calculated without spin–orbit coupling, which would split In 5p."], "caution": "The crystal's structure or ground state is in some doubt; see the notes after the results.", "structure": {"cell": {"a": 5.037, "c": 8.135}, "sites": [["Sr", "2b", 0, 0, 0.25], ["In", "4f", "1/3", "2/3", 0.0471]], "relaxed_in": "r²SCAN", "starting_structure": "a calculated one from the Materials Project"}, "values": {"filled_shells": {"In 5s": {"electrons_per_atom": 1.2, "centre_eV": -6.03, "lower_mark_eV": -7.8, "upper_mark_eV": -3.2}, "In 5p": {"electrons_per_atom": 2.5, "centre_eV": -2.45, "lower_mark_eV": -6.1, "upper_mark_eV": -1.0}}, "states_at_the_fermi_level_per_eV_per_atom": 0.11, "mean_states_per_eV_per_atom_in_ranges_from_the_fermi_level": {"−1.5 to 0 eV": 0.37, "−0.3 to 0 eV": 0.066, "0 to 0.3 eV": 0.16, "0 to 1.5 eV": 0.52}, "shares_at_the_fermi_level_percent": {"In 5p": 44, "Sr 4d": 37, "In 5s": 9, "the rest": 9}, "states_at_the_fermi_level_per_eV_per_atom_of_its_element": {"Sr 4d": 0.12, "In 5s": 0.015, "In 5p": 0.072}}, "ground_state": {"method": "r²SCAN", "program": "our DFT code", "energy_above_hull_meV_per_atom": 0, "magnetic_order": "none"}, "notes_on_the_results": {"notes": ["Within 1.5 eV of the Fermi level the density of states, per eV and atom and averaged over about 0.1 eV, is highest (0.94) at +0.80 eV. Within 1.5 eV of the Fermi level it is lowest (0.063) at −0.15 eV.", "The remaining notes are on the crystal's structure and ground state.", "Learned potentials relaxed some other structures of this formula and put them higher, and DFT didn't calculate them, so one may still be lower."]}, "run_times": {"this_property": ["Our DFT code, r²SCAN single point with density of states, 2 runs (6 atoms, 320 k-points, 1,800-point k-mesh for the density of states): 15 to 28 s each on 4 vCPUs.", "Of these, the runs added for the analysis of the shells used 1.9 vCPU-minutes.", "Of these, the runs added for the analysis of the Fermi level used 60 vCPU-seconds."]}}